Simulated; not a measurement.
{"formula": "K2Na2P4O12·2H2O", "space_group": "P-1", "property": "electric field gradients and quadrupole couplings", "method": {"name": "r²SCAN", "program": "dft", "known_error": "In our tests on 74 crystals, 83 quadrupole couplings of various elements lay typically 10% from the measured ones, and within 25% four times in five, though small ones can be far off."}, "notes": ["The gradients are for atoms at rest. Vzz is the tensor's principal value of largest size. A coupling is the size of eQVzz/h, for the isotope's tabulated quadrupole moment Q (Stone, IAEA, INDC(NDS)-0833, 2021). A site's number counts its element's sites in the structure's order.", "Our tests had no ²H. Where water or a CH₃, NH₃ or NH₄ group turns, a measured coupling is an average, and can be far smaller.", "The remaining notes are on the crystal's structure and ground state.", "The gap in r²SCAN is typically 20 to 30% too narrow, by our tests."], "caution": "Some of these results are doubtful; see the notes after them.", "structure": {"cell": {"a": 7.867, "b": 7.886, "c": 11.284, "alpha": 73.34, "beta": 84.43, "gamma": 90.12}, "sites": [["K", "2i", 0.161, 0.237, 0.0622], ["K", "2i", 0.275, 0.3561, 0.4368], ["Na", "2i", 0.167, 0.8527, 0.5785], ["Na", "2i", 0.3765, 0.7903, 0.0765], ["H", "2i", 0.3121, 0.9989, 0.3444], ["H", "2i", 0.4797, 0.0388, 0.3881], ["H", "2i", 0.4548, 0.7791, 0.8416], ["H", "2i", 0.488, 0.4103, 0.1187], ["P", "2i", 0.0085, 0.5266, 0.2091], ["P", "2i", 0.0531, 0.8421, 0.2913], ["P", "2i", 0.2837, 0.0673, 0.7897], ["P", "2i", 0.3547, 0.4482, 0.7126], ["O", "2i", 0.0084, 0.1273, 0.588], ["O", "2i", 0.0327, 0.6311, 0.3116], ["O", "2i", 0.0347, 0.337, 0.2724], ["O", "2i", 0.0776, 0.0782, 0.8121], ["O", "2i", 0.1071, 0.6176, 0.0884], ["O", "2i", 0.1918, 0.4431, 0.8127], ["O", "2i", 0.2259, 0.9086, 0.2292], ["O", "2i", 0.3254, 0.9282, 0.7268], ["O", "2i", 0.3339, 0.2555, 0.6885], ["O", "2i", 0.3357, 0.582, 0.5922], ["O", "2i", 0.3497, 0.0576, 0.9103], ["O", "2i", 0.3574, 0.0317, 0.4126], ["O", "2i", 0.4906, 0.3032, 0.0921], ["O", "2i", 0.4892, 0.5509, 0.223]], "relaxed_in": "r²SCAN", "starting_structure": "a measured one from the Crystallography Open Database"}, "values": {"sites": {"K1": {"Vzz_1e21_V_per_m2": 1.25, "asymmetry": 0.71, "isotope": "39K", "quadrupole_coupling_size_MHz": 1.82, "highest_NQR_line_MHz": 0.984}, "K2": {"Vzz_1e21_V_per_m2": 1.03, "asymmetry": 0.91, "isotope": "39K", "quadrupole_coupling_size_MHz": 1.5, "highest_NQR_line_MHz": 0.846}, "Na1": {"Vzz_1e21_V_per_m2": 0.58, "asymmetry": 0.64, "Vzz_axis": "towards a neighbouring O", "isotope": "23Na", "quadrupole_coupling_size_MHz": 1.45, "highest_NQR_line_MHz": 0.776}, "Na2": {"Vzz_1e21_V_per_m2": 0.48, "asymmetry": 0.29, "Vzz_axis": "towards a neighbouring O", "isotope": "23Na", "quadrupole_coupling_size_MHz": 1.21, "highest_NQR_line_MHz": 0.611}, "H1": {"Vzz_1e21_V_per_m2": 3.58, "asymmetry": 0.14, "isotope": "2H", "quadrupole_coupling_size_MHz": 0.248, "highest_NQR_line_MHz": 0.194}, "H2": {"Vzz_1e21_V_per_m2": 3.83, "asymmetry": 0.11, "isotope": "2H", "quadrupole_coupling_size_MHz": 0.264, "highest_NQR_line_MHz": 0.206}, "H3": {"Vzz_1e21_V_per_m2": 3.69, "asymmetry": 0.13, "isotope": "2H", "quadrupole_coupling_size_MHz": 0.255, "highest_NQR_line_MHz": 0.2}, "H4": {"Vzz_1e21_V_per_m2": 3.7, "asymmetry": 0.12, "isotope": "2H", "quadrupole_coupling_size_MHz": 0.256, "highest_NQR_line_MHz": 0.2}, "P1": {"Vzz_1e21_V_per_m2": -8.81, "asymmetry": 0.59}, "P2": {"Vzz_1e21_V_per_m2": -8.22, "asymmetry": 0.62}, "P3": {"Vzz_1e21_V_per_m2": -8.07, "asymmetry": 0.64}, "P4": {"Vzz_1e21_V_per_m2": -8.59, "asymmetry": 0.62}, "O1": {"Vzz_1e21_V_per_m2": 7.75, "asymmetry": 0.19, "isotope": "17O", "quadrupole_coupling_size_MHz": 4.8, "highest_NQR_line_MHz": 1.43}, "O2": {"Vzz_1e21_V_per_m2": 12.6, "asymmetry": 0.46, "isotope": "17O", "quadrupole_coupling_size_MHz": 7.81, "highest_NQR_line_MHz": 2.26}, "O3": {"Vzz_1e21_V_per_m2": 7.71, "asymmetry": 0.1, "isotope": "17O", "quadrupole_coupling_size_MHz": 4.77, "highest_NQR_line_MHz": 1.43}, "O4": {"Vzz_1e21_V_per_m2": 12.5, "asymmetry": 0.48, "isotope": "17O", "quadrupole_coupling_size_MHz": 7.73, "highest_NQR_line_MHz": 2.23}, "O5": {"Vzz_1e21_V_per_m2": 7.53, "asymmetry": 0.17, "isotope": "17O", "quadrupole_coupling_size_MHz": 4.66, "highest_NQR_line_MHz": 1.39}, "O6": {"Vzz_1e21_V_per_m2": 12.8, "asymmetry": 0.44, "isotope": "17O", "quadrupole_coupling_size_MHz": 7.94, "highest_NQR_line_MHz": 2.3}, "O7": {"Vzz_1e21_V_per_m2": 7.63, "asymmetry": 0.08, "isotope": "17O", "quadrupole_coupling_size_MHz": 4.72, "highest_NQR_line_MHz": 1.42}, "O8": {"Vzz_1e21_V_per_m2": 7.81, "asymmetry": 0.03, "isotope": "17O", "quadrupole_coupling_size_MHz": 4.84, "highest_NQR_line_MHz": 1.45}, "O9": {"Vzz_1e21_V_per_m2": 12.7, "asymmetry": 0.48, "isotope": "17O", "quadrupole_coupling_size_MHz": 7.85, "highest_NQR_line_MHz": 2.26}, "O10": {"Vzz_1e21_V_per_m2": 7.5, "asymmetry": 0.15, "isotope": "17O", "quadrupole_coupling_size_MHz": 4.64, "highest_NQR_line_MHz": 1.39}, "O11": {"Vzz_1e21_V_per_m2": 7.77, "asymmetry": 0.16, "isotope": "17O", "quadrupole_coupling_size_MHz": 4.81, "highest_NQR_line_MHz": 1.44}, "O12": {"Vzz_1e21_V_per_m2": -13.8, "asymmetry": 0.79, "isotope": "17O", "quadrupole_coupling_size_MHz": 8.57, "highest_NQR_line_MHz": 2.35}, "O13": {"Vzz_1e21_V_per_m2": -13.9, "asymmetry": 0.79, "isotope": "17O", "quadrupole_coupling_size_MHz": 8.59, "highest_NQR_line_MHz": 2.35}, "O14": {"Vzz_1e21_V_per_m2": 7.91, "asymmetry": 0.17, "isotope": "17O", "quadrupole_coupling_size_MHz": 4.9, "highest_NQR_line_MHz": 1.46}}}, "ground_state": {"method": "r²SCAN", "program": "dft", "energy_above_hull_meV_per_atom": 21, "magnetic_order": "none"}, "notes_on_the_results": {"notes": ["Where the asymmetry is near 1, Vzz's sign and axis say little."]}, "run_times": {"this_property": ["r²SCAN single point with electric field gradients (52 atoms, 72 k-points): 28 s on 16 vCPUs (AMD EPYC)."]}}